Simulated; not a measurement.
{"formula": "Ca2PuRuO6", "space_group": "P2_1/c", "property": "relaxed structure and formation energy", "method": {"name": "r²SCAN+U (U = 1 eV on Pu)", "program": "dft", "known_error": "On 18 oxides and halides of Np and Pu in our tests, each left out of the fit of its elements' energies, it missed measured formation enthalpies by 0.04 eV per atom on average, but, partly against estimated enthalpies, it put some halides 0.05 to 0.27 too low."}, "notes": ["A learned potential took the relaxation's first steps, and DFT finished it. No distortion of lower symmetry was looked for, except any that an order of spins or orbitals brings, so the crystal may be unstable against one.", "The values with spin–orbit coupling rest on a further run, with no atom moved and the spins started along c. All the others leave it out.", "The hull is built from a list of measured and predicted phases of these elements, in the same method. Most of those were relaxed by a learned potential and then loosely by DFT, which in a few left the potential's cell as it was.", "The energies of the metals with a U, and of O₂, F₂ and Cl₂, each have a shift that is fitted to measured formation enthalpies.", "The density takes Pu's mass number as 244.", "A label such as O1 counts that element's sites, in the structure's order.", "The formation energy is relative to fcc Ca, Pu's fitted energy, hcp Ru and O₂'s fitted energy.", "Our list of phases has no other structure of this formula, so none was compared.", "The moments on plutonium are the spins alone, without the orbital moment, which opposes the spin and is usually as large or larger. The real moments on plutonium, and their order, may be quite different, or they may vanish.", "Plutonium has no stable isotope, so this crystal is radioactive.", "The formation energy isn't corrected for spin–orbit coupling.", "The magnetic orders were compared without spin–orbit coupling, which is strong on Ru, and can change which is lowest.", "r²SCAN+U can choose the wrong magnetic order, or give one to a crystal that really has none."], "caution": "Some of these results are doubtful; see the notes after them.", "values": {"formation_energy_eV_per_atom": -2.755, "energy_above_hull_meV_per_atom": 69, "band_gap_eV": 0.31, "gap_is_direct": false, "least_direct_gap_eV": 0.41, "density_g_per_cm3": 6.69, "volume_Å3_per_atom": 12.94, "magnetic_order": "ferrimagnetic", "kind_of_order_is_decided_in_this_method": true, "net_moment_μB_per_formula_unit": 2.0, "band_gap_with_spin_orbit_eV": 0.29, "dimensions_of_bonding": 3, "is_polar": false, "nearest_neighbours_Å": {"Ru–O": 1.97, "Pu–O": 2.18, "Ca–O": 2.34}, "neighbours": {"Ca": "8 O at 2.34 to 2.89 Å [1 more O at 3.35 Å]", "Pu": "6 O (2 at 2.18, 2 at 2.21 and 2 at 2.25 Å) [PuO₆ octahedron, angles 86 to 94°]", "Ru": "6 O (2 at 1.97, 2 at 2.02 and 2 at 2.04 Å) [RuO₆ octahedron]", "O1": "1 Ru at 2.04 Å, 1 Pu at 2.21 Å and 2 Ca at 2.34 and 2.40 Å", "O2": "1 Ru at 2.02 Å, 1 Pu at 2.18 Å and 3 Ca (1 at 2.35, 1 at 2.64 and 1 at 2.87 Å)", "O3": "1 Ru at 1.97 Å, 1 Pu at 2.25 Å and 3 Ca (1 at 2.38, 1 at 2.60 and 1 at 2.89 Å)"}, "shortest_distances_of_other_pairs_Å": {"Ca–Pu": 3.25, "Ca–Ru": 3.27, "Ca–Ca": 3.88}, "lowest_mixture_of_other_formulas": [{"formula": "CaRuO3", "space_group": "Pnma", "share_of_atoms": 0.5, "formation_energy_eV_per_atom": -2.164, "structure_is_from": "the Materials Project"}, {"formula": "PuO2", "space_group": "Fm-3m", "share_of_atoms": 0.3, "formation_energy_eV_per_atom": -3.613, "structure_is_from": "the Materials Project"}, {"formula": "CaO", "space_group": "Fm-3m", "share_of_atoms": 0.2, "formation_energy_eV_per_atom": -3.293, "structure_is_from": "the Materials Project"}], "energy_above_that_mixture_meV_per_atom": 69}, "structure": {"cell": {"a": 5.556, "b": 5.783, "c": 9.727, "beta": 124.11}, "sites": [["Ca", "4e", 0.2654, 0.0572, 0.7483], ["Pu", "2a", 0, 0, 0], ["Ru", "2d", 0.5, 0, 0.5], ["O", "4e", 0.1515, 0.0465, 0.2623], ["O", "4e", 0.2636, 0.6912, 0.0569], ["O", "4e", 0.3843, 0.217, 0.0616]], "relaxed_in": "r²SCAN+U (U = 1 eV on Pu)", "before_relaxation": {"source": "a calculated one from the Alexandria database", "space_group": "P2_1/c", "cell": {"a": 5.6, "b": 5.799, "c": 9.709, "beta": 124.29}, "sites": [["Ca", "4e", 0.269, 0.0558, 0.7515], ["Pu", "2a", 0, 0, 0], ["Ru", "2d", 0.5, 0, 0.5], ["O", "4e", 0.1508, 0.039, 0.2584], ["O", "4e", 0.2635, 0.6962, 0.0566], ["O", "4e", 0.3646, 0.2081, 0.0557]]}}, "notes_on_the_results": {"notes": ["Through its 8 O, Ca shares faces with 1 Pu and 1 Ru, edges with 4 Ca, 2 Pu and 2 Ru, and corners with 6 Ca, 1 Pu and 1 Ru. Through its 6 O, Pu shares faces with 2 Ca, edges with 4 Ca, and corners with 2 Ca and 6 Ru. Through its 6 O, Ru shares faces with 2 Ca, edges with 4 Ca, and corners with 2 Ca and 6 Pu.", "Occupations of the f shells' natural orbitals, out of 1 for each spin, with U = 1 eV on Pu: Pu, majority 0.99, 0.98 × 2, 0.97, 0.22, 0.18, 0.12 and minority 0.13, 0.12, 0.11, 0.06, 0.05, 0.04, 0.00. These 5f orbitals are found without spin–orbit coupling, which would mix them, so the real states are combinations of them.", "The electrons with a U may settle in several states, and this is the lowest that a search found in this cell.", "The band gap is indirect, from a point near k = (0.5, 0.36, 0) to a point near k = (0.01, 0, 0.37). Both edges of the gap belong to the majority spin. The least direct gap within one spin lies at a point near k = (0, 0, 0.43). Here k is in the reciprocal axes of the conventional cell.", "Spin–orbit coupling changes the gap by at most a third, and on average narrows the direct gaps by under a third of the least one, so the bands are taken not to be inverted by it.", "The crystal has moments on Ru, which has no U, and in our tests on such compounds the gap in r²SCAN+U was typically a third of HSE06's."]}, "run_times": {"relaxation_and_ground_state": ["The learned potential PET-OMat, first guess at the structure, which DFT may not use (20 atoms): 7 s on 4 vCPUs (AMD EPYC).", "r²SCAN+U single point, 4 runs (20 atoms, spin-polarised): from 42 s (24 k-points, light settings) to 3.6 min (36 k-points) on 4 vCPUs (Intel Xeon), summing to 6.5 min.", "r²SCAN+U single point, 25 runs (spin-polarised): from 16 s (20 atoms, 72 k-points, light settings) to 3.2 min (40 atoms, 36 k-points, light settings) on 16 vCPUs (Intel Xeon), summing to 31 min.", "r²SCAN+U search for the lowest filling of the orbitals, 2 runs (20 atoms, 12 k-points, spin-polarised, light settings): 49 to 70 s each on 4 vCPUs (Intel Xeon).", "r²SCAN+U relaxation (20 atoms, 150 k-points, spin-polarised, 9 steps): 19 min on 16 vCPUs (Intel Xeon).", "r²SCAN+U single point with band energies, 4 runs (20 atoms, spin-polarised): from 37 s (54 k-points, bands at 23 k-points) to 2.6 min (150 k-points, bands at 10 k-points) on 16 vCPUs (Intel Xeon), summing to 6.3 min.", "r²SCAN+U+SOC single point with band energies, 2 runs (20 atoms, 54 k-points): 5.8 min (bands at 23 k-points) and 31 min (with a search for the band edges over many further k-points) on 16 vCPUs (Intel Xeon).", "Together these used 25 vCPU-hours."]}}